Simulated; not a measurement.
{"formula": "CsK2MnCl5", "space_group": "I4/mcm", "property": "magnetocrystalline anisotropy and orbital moments", "method": {"name": "r²SCAN with spin–orbit coupling, in the projected form, by second variation", "program": "dft", "known_error": "On insulators with first-row d³ or high-spin d⁵ ions in our tests, it missed the measured anisotropy by up to 0.35 meV per magnetic atom. On eight of those in the DFT code, second variation missed by up to 0.13 meV, which was half of that crystal's measured value, and gave the wrong sign for one with a tiny anisotropy. r²SCAN has no unique form for spins that can tilt. On 60 random magnets with small cells, in the DFT code but with older PAW data and coarser k-meshes, the spin–orbit part in its multicollinear form, which we trust less, differed from the projected form's by a median of 21%, and had the other sign for 6. In the projected form, second variation came within 10% of self-consistent runs for 56 of the 58 of those that had both."}, "notes": ["The anisotropy is for 0 K, and includes the dipolar energy. We haven't tested the orbital moments against measurements.", "An element's sites are numbered as they come in the structure.", "The remaining notes are on the crystal's structure and ground state.", "In our tests on five chlorides and bromides, the gap in r²SCAN with a U was up to 1.5 eV too narrow.", "r²SCAN+U+rVV10 can choose the wrong magnetic order, or give one to a crystal that really has none."], "caution": "Some of these results are doubtful; see the notes after them.", "values": {"anisotropy_constant_MJ_per_m3": -0.009, "anisotropy_energy_meV_per_magnetic_atom": -0.015, "easy_plane_at_right_angles_to": "c", "direction_is_clear_of_the_known_error": false, "orbital_moments_μB": {"spins along c": {"Mn": 0.004}, "spins along a": {"Mn": 0.005}}}, "structure": {"cell": {"a": 8.549, "c": 14.299}, "sites": [["Cs", "4a", 0, 0, 0.25], ["K", "8h", 0.1618, 0.6618, 0], ["Mn", "4b", 0, 0.5, 0.25], ["Cl", "4c", 0, 0, 0], ["Cl", "16l", 0.1483, 0.6483, 0.3564]], "relaxed_in": "r²SCAN+U+rVV10 (U = 1.7 eV on Mn)", "starting_structure": "a calculated one from the Alexandria database"}, "ground_state": {"method": "r²SCAN+U+rVV10", "program": "dft", "energy_above_hull_meV_per_atom": 26, "magnetic_order": "antiferromagnetic"}, "notes_on_the_results": {"notes": ["In the calculated order, spins are opposed in all of the Mn–Mn pairs at 6.04 Å and in all at 7.15 Å. The real crystal's pattern can be another.", "Spin–orbit coupling is added to the collinear state by second variation. In r²SCAN the spin moments within atomic spheres are Mn ±4.25, Cl2 ±0.05 μB. This calculation leaves out the U, so its moments and gap differ from the ground state's. Without spin–orbit coupling, and on a rough k-mesh, the gap is about 4.1 eV.", "The spins come out lying in the plane at right angles to c. Along c they cost 0.0148 meV per magnetic atom more, so K = −0.0090 MJ/m³. K is less than semilocal functionals usually miss by in an insulator, so which direction is easier isn't settled.", "In meV per magnetic atom, the energy along a less that along c is made of −0.0229 from spin–orbit coupling in second variation and +0.0082 from the dipolar fields between the atoms (without a sample's shape). Half the change in each element's spin–orbit energy is Cs +0.0002, K +0.0005, Mn −0.0080, Cl −0.0153. That splits what two elements cause together equally between them, and would add up to the first part if second order were exact.", "Orbital moments are means over a site's atoms, projected on orthogonalised (Löwdin) atomic orbitals, in second variation, and positive where parallel to the atom's spin.", "The dipolar part is summed over the spin density of the run without spin–orbit coupling. It leaves out each atom's field on itself, taking an atom to be all the points that lie nearest to it. With touching spheres as the atoms, it would be +0.0032 meV per magnetic atom, in place of +0.0082.", "In its projected form, r²SCAN sees the spin density only along the direction that is being tested, so a tilt of the spins away from that direction has no exchange field.", "The finest k-mesh has 128 points, with a smearing of 0.05 eV. The directions are compared by their free energies at that smearing. The PAW data and the cutoff, of 528 eV, are the defaults of the DFT code."]}, "run_times": {"this_property": ["r²SCAN single point (18 atoms, 16 k-points, spin-polarised): 21 s on 4 vCPUs (Intel Xeon).", "NumPy and SciPy, dipolar sum over the spin density: 29 s on 4 vCPUs (Intel Xeon).", "r²SCAN single point with force-theorem magnetic anisotropy, continued from the converged state, 2 runs (18 atoms, 16 k-points, spin-polarised): 59 s and 2.2 min (128-point k-mesh for the non-self-consistent bands) on 4 vCPUs (Intel Xeon).", "Together these used 16 vCPU-minutes."]}}